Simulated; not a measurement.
{"series": "Defects on Ga's site in α-Ga2O3, at a charge of +1, as scatterers of heat", "what_changes": "the guest", "about": "These values are gathered from the members' own records, and the series may have further members that aren't given here. A pair of members is compared in the methods that have both. The methods disagree on it if two put it in opposite orders, each by more than any stated margin, and it's otherwise too close to tell if one is within that margin. Signs are counted likewise. A percentage is null where the mean size is within the margin. Agreement between methods doesn't show that they're right.", "quantities": [{"quantity": "the thermal resistivity that 1e20 defects per cm³ add at 300 K, in m K/kW", "methods_and_checks": ["Each value is from VASP's force constants in that method, our T-matrix for one defect, and phono3py's Boltzmann equation, with our own sum over the three lowest branches. HSE06 and PBEsol take part of their force constants from r²SCAN, so the three aren't independent. Scattering by free carriers is left out, and for dopants that give them the measured added resistivity is typically four times r²SCAN's. For other impurities r²SCAN's is typically off by a factor of 1.6, either way. Both missed our pass mark of 1.5. Defects nearly always lower the conductivity, so the tally of signs says little here."], "members": [{"member": "C", "note": "In r²SCAN the guest has moved 0.8 Å off the site of the Ga that it replaces, so it isn't a plain substitution.", "r²SCAN": 14.6, "HSE06": 15.8, "PBEsol": 15.6}, {"member": "Mg", "r²SCAN": 9.35, "HSE06": 10.3, "PBEsol": 10.0}, {"member": "Si", "r²SCAN": 3.9, "HSE06": 4.2, "PBEsol": 3.66}, {"member": "Ti", "r²SCAN": 2.05, "HSE06": 2.15, "PBEsol": 2.31}, {"member": "Mn", "r²SCAN": 2.21, "HSE06": 2.53, "PBEsol": 2.52}, {"member": "Zn", "r²SCAN": 4.51, "HSE06": 11.3, "PBEsol": 5.41}, {"member": "Ge", "r²SCAN": 1.07, "HSE06": 1.23, "PBEsol": 1.02}, {"member": "Zr", "r²SCAN": 4.9, "HSE06": 4.4, "PBEsol": 5.36}, {"member": "Sn", "r²SCAN": 2.38, "HSE06": 2.39, "PBEsol": 2.58}, {"member": "Hf", "r²SCAN": 10.9, "HSE06": 10.6, "PBEsol": 11.7}], "agreement": {"all methods": {"on_each_member's_sign": {"agree": 10, "disagree": 0}, "on_each_pair's_order": {"agree": 41, "disagree": 4}}, "HSE06 against r²SCAN": {"on_each_member's_sign": {"agree": 10, "disagree": 0}, "on_each_pair's_order": {"agree": 41, "disagree": 4}, "mean_difference": 0.903, "mean_absolute_difference_as_percent_of_the_mean_size": 19.0, "mean_absolute_difference_in_changes_between_members_as_percent_of_their_mean_size": 35.9}, "PBEsol against r²SCAN": {"on_each_member's_sign": {"agree": 10, "disagree": 0}, "on_each_pair's_order": {"agree": 44, "disagree": 1}, "mean_difference": 0.429, "mean_absolute_difference_as_percent_of_the_mean_size": 8.7, "mean_absolute_difference_in_changes_between_members_as_percent_of_their_mean_size": 9.7}}}, {"quantity": "the fall in the conductivity, as a mean over directions, at 300 K with 1e20 defects per cm³, in per cent", "methods_and_checks": ["Each value is from VASP's force constants in that method, our T-matrix for one defect, and phono3py's Boltzmann equation, with our own sum over the three lowest branches. HSE06 and PBEsol take part of their force constants from r²SCAN, so the three aren't independent. Scattering by free carriers is left out, and for dopants that give them the measured added resistivity is typically four times r²SCAN's. For other impurities r²SCAN's is typically off by a factor of 1.6, either way. Both missed our pass mark of 1.5. Defects nearly always lower the conductivity, so the tally of signs says little here."], "members": [{"member": "C", "note": "In r²SCAN the guest has moved 0.8 Å off the site of the Ga that it replaces, so it isn't a plain substitution.", "r²SCAN": 19.1, "HSE06": 18.7, "PBEsol": 19.1}, {"member": "Mg", "r²SCAN": 13.1, "HSE06": 13.1, "PBEsol": 13.2}, {"member": "Si", "r²SCAN": 5.9, "HSE06": 5.8, "PBEsol": 5.2}, {"member": "Ti", "r²SCAN": 3.2, "HSE06": 3.0, "PBEsol": 3.4}, {"member": "Mn", "r²SCAN": 3.4, "HSE06": 3.6, "PBEsol": 3.7}, {"member": "Zn", "r²SCAN": 6.8, "HSE06": 14.1, "PBEsol": 7.5}, {"member": "Ge", "r²SCAN": 1.7, "HSE06": 1.8, "PBEsol": 1.5}, {"member": "Zr", "r²SCAN": 7.3, "HSE06": 6.0, "PBEsol": 7.5}, {"member": "Sn", "r²SCAN": 3.7, "HSE06": 3.4, "PBEsol": 3.7}, {"member": "Hf", "r²SCAN": 15.0, "HSE06": 13.3, "PBEsol": 15.0}], "agreement": {"margin": 1.0, "all methods": {"on_each_member's_sign": {"agree": 10, "disagree": 0}, "on_each_pair's_order": {"agree": 36, "disagree": 0, "too_close_to_tell": 9}}, "HSE06 against r²SCAN": {"on_each_member's_sign": {"agree": 10, "disagree": 0}, "on_each_pair's_order": {"agree": 36, "disagree": 0, "too_close_to_tell": 9}, "mean_difference": 0.36, "mean_absolute_difference_as_percent_of_the_mean_size": 14.6, "mean_absolute_difference_in_changes_between_members_as_percent_of_their_mean_size": 31.7}, "PBEsol against r²SCAN": {"on_each_member's_sign": {"agree": 10, "disagree": 0}, "on_each_pair's_order": {"agree": 40, "disagree": 0, "too_close_to_tell": 5}, "mean_difference": 0.06, "mean_absolute_difference_as_percent_of_the_mean_size": 3.0, "mean_absolute_difference_in_changes_between_members_as_percent_of_their_mean_size": 5.9}}}, {"quantity": "the guest's mean stiffness against being moved alone, as a change in per cent from that of the atom that it replaces", "methods_and_checks": ["Each value is from VASP's force constants in that method, our T-matrix for one defect, and phono3py's Boltzmann equation, with our own sum over the three lowest branches. HSE06 and PBEsol take part of their force constants from r²SCAN, so the three aren't independent. Scattering by free carriers is left out, and for dopants that give them the measured added resistivity is typically four times r²SCAN's. For other impurities r²SCAN's is typically off by a factor of 1.6, either way. Both missed our pass mark of 1.5."], "members": [{"member": "C", "note": "In r²SCAN the guest has moved 0.8 Å off the site of the Ga that it replaces, so it isn't a plain substitution.", "r²SCAN": 181.0, "HSE06": 209.0, "PBEsol": 196.0}, {"member": "Mg", "r²SCAN": -15.0, "HSE06": -14.0, "PBEsol": -13.0}, {"member": "Si", "r²SCAN": 35.0, "HSE06": 43.0, "PBEsol": 41.0}, {"member": "Ti", "r²SCAN": 33.0, "HSE06": 38.0, "PBEsol": 36.0}, {"member": "Mn", "r²SCAN": 58.0, "HSE06": 66.0, "PBEsol": 62.0}, {"member": "Zn", "r²SCAN": -25.0, "HSE06": -27.0, "PBEsol": -24.0}, {"member": "Ge", "r²SCAN": 50.0, "HSE06": 55.0, "PBEsol": 51.0}, {"member": "Zr", "r²SCAN": 44.0, "HSE06": 51.0, "PBEsol": 49.0}, {"member": "Sn", "r²SCAN": 68.0, "HSE06": 73.0, "PBEsol": 69.0}, {"member": "Hf", "r²SCAN": 53.0, "HSE06": 59.0, "PBEsol": 58.0}], "agreement": {"margin": 2.0, "all methods": {"on_each_member's_sign": {"agree": 10, "disagree": 0}, "on_each_pair's_order": {"agree": 43, "disagree": 0, "too_close_to_tell": 2}}, "HSE06 against r²SCAN": {"on_each_member's_sign": {"agree": 10, "disagree": 0}, "on_each_pair's_order": {"agree": 44, "disagree": 0, "too_close_to_tell": 1}, "mean_difference": 7.1, "mean_absolute_difference_as_percent_of_the_mean_size": 13.3, "mean_absolute_difference_in_changes_between_members_as_percent_of_their_mean_size": 13.0}, "PBEsol against r²SCAN": {"on_each_member's_sign": {"agree": 10, "disagree": 0}, "on_each_pair's_order": {"agree": 43, "disagree": 0, "too_close_to_tell": 2}, "mean_difference": 4.3, "mean_absolute_difference_as_percent_of_the_mean_size": 7.7, "mean_absolute_difference_in_changes_between_members_as_percent_of_their_mean_size": 7.3}}}]}